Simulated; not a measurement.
{"formula": "MgBeSi2P4", "space_group": "I-4", "property": "surface energy and band edges", "of": {"face": "(1 1 0)", "terminations": ["MgSiP2, with P at 1.76 Å beneath it as cut", "P, with BeSi at 0.14 Å beneath it as cut"]}, "method": {"name": "r²SCAN on a slab, with HSE06 for the band edges that are marked so", "program": "dft", "known_error": "In our tests on ten faces, ionisation energies were on average 0.4 eV off in HSE06 and 0.8 in r²SCAN, and up to 1.1 and 1.7 too low (MgO), and seven faces' affinities 0.3 and 0.4 eV off on average, and up to 0.9 and 1.2; the surface energy is untested."}, "notes": ["The band edges are the crystal's own, and leave out the face's states in the gap, which either side may hold.", "The cut breaks 5.1 Si–P (2.25 to 2.27 Å), 2.5 Be–P (2.23 Å) and 2.5 Mg–P (2.47 Å) bonds per nm², for the two new faces together.", "The slab's two sides differ, so its energy and stress are their means, and any pair of numbers is in the order of the terminations.", "The slab is bare and stoichiometric. A learned potential (PET-OMat) chose its cut and starting positions, from which r²SCAN relaxed it, with its middle held. A reconstruction may have been missed.", "The remaining notes are on the crystal's structure and ground state.", "The gap in r²SCAN is typically 20 to 30% too narrow, by our tests."], "structure": {"cell": {"a": 5.368, "c": 10.417}, "sites": [["Mg", "2a", 0, 0, 0], ["Be", "2c", 0, 0.5, 0.25], ["Si", "2b", 0, 0, 0.5], ["Si", "2d", 0, 0.5, 0.75], ["P", "8g", 0.2288, 0.2354, 0.3657]], "relaxed_in": "r²SCAN", "starting_structure": "a calculated one from the Open Quantum Materials Database", "slab": {"atoms": 40, "thickness_A": 19.0, "surface_cell": {"a": 6.45, "b": 6.45, "gamma": 107.8}}}, "values": {"mean_surface_energy_J_per_m2": 0.96, "ionisation_energy_eV": [5.31, 6.06], "electron_affinity_eV": [3.74, 4.49], "ionisation_energy_hse06_eV": [5.59, 6.32], "electron_affinity_hse06_eV": [3.62, 4.35], "empty_surface_states_below_conduction_bottom_eV": 0.47, "mean_tensile_surface_stress_averaged_over_directions_N_per_m": 1.0, "outer_atoms_move_out_from_slab_middle_A": [{"P": {"least": -0.01, "greatest": 0.18}, "Mg": -0.17, "Si": -0.44}, {"P": 0.33}]}, "ground_state": {"method": "r²SCAN", "program": "dft", "energy_above_hull_meV_per_atom": 54, "magnetic_order": "none"}, "run_times": {"this_property": ["The learned potential PET-OMat, first guess at the structure, which DFT may not use (8 atoms): 8 s on 4 vCPUs (AMD EPYC).", "The learned potential PET-OMat, screening and relaxations of candidate slabs, 3 runs (at most 128 atoms): from 58 s (1 face) to 4.2 min (14 faces) on 16 vCPUs (Intel Xeon), summing to 6.3 min.", "r²SCAN relaxation in a fixed cell, 2 runs (cell with vacuum): 20 s (24 atoms, 9 k-points, 5 steps) and 41 s (32 atoms, 6 k-points, 6 steps) on 4 vCPUs (Intel Xeon 6975P-C).", "r²SCAN single point, 4 runs: from 6 s (8 atoms, 112 k-points) to 32 s (32 atoms, 8 k-points, cell with vacuum) on 4 vCPUs (Intel Xeon), summing to 75 s.", "r²SCAN relaxation in a fixed cell, 8 runs (cell with vacuum): from 22 s (48 atoms, 6 k-points, 5 steps) to 3.0 min (80 atoms, 24 k-points, 6 steps) on 16 vCPUs (AMD EPYC), summing to 9.7 min.", "r²SCAN single point, 19 runs: from 8 s (16 atoms, 72 k-points) to 3.3 min (80 atoms, 54 k-points, cell with vacuum) on 16 vCPUs (AMD EPYC), summing to 21 min.", "r²SCAN single point, 2 runs (cell with vacuum): 12 s (24 atoms, 4 k-points) and 23 s (32 atoms, 6 k-points) on 4 vCPUs (AMD EPYC).", "r²SCAN single point with band energies, 2 runs (cell with vacuum): 42 s (48 atoms, 8 k-points, bands at 18 k-points) and 45 s (40 atoms, 16 k-points, bands at 20 k-points) on 16 vCPUs (AMD EPYC).", "r²SCAN single point with band energies, 2 runs (8 atoms, bands at 1 k-point): 5 s (75 k-points) and 6 s (4×4×4 k-mesh) on 4 vCPUs (AMD EPYC).", "HSE06 single point with band energies (8 atoms, 75 k-points, bands at 4 k-points): 11 s on 16 vCPUs (AMD EPYC).", "HSE06 single point, 4 runs (cell with vacuum): from 9 s (24 atoms, 4 k-points) to 2.9 min (48 atoms, 12 k-points) on 16 vCPUs (AMD EPYC), summing to 6.1 min.", "Together these used 12 vCPU-hours.", "These runs were for 4 cuts of its faces together."]}}